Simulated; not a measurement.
{"formula": "MoTe2", "space_group": "R3m", "property": "pair of antisites", "of": {"defect": "Mo and Te on each other's sites", "charge": 0}, "method": {"name": "r²SCAN+rVV10 supercell, relaxed in a fixed cell", "program": "dft", "known_error": "It wasn't checked against measurement; in seven tests a larger cell changed it by up to 0.34 eV, and may change it by more where the two atoms aren't neighbours or leave their sites."}, "notes": ["Two nearby atoms of unlike elements, from among Mo and Te, were exchanged in a supercell of 75 atoms that repeats every 12.5 Å, and all atoms were relaxed in the fixed cell.", "Only the neutral defect was calculated, though in a crystal with a gap a charged one may cost less.", "An element's sites are numbered in the order in which the structure lists them.", "The values leave out spin–orbit coupling.", "The remaining notes are on the crystal's structure and ground state.", "Without spin–orbit coupling, a narrow gap in r²SCAN+rVV10 of a compound of Sb, Te, Hg or Tl can be too wide as well as too narrow."], "structure": {"cell": {"a": 3.546, "c": 21.336}, "sites": [["Mo", "3a", 0, 0, 0], ["Te", "3a", 0, 0, 0.2494], ["Te", "3a", 0, 0, 0.4174]], "relaxed_in": "r²SCAN+rVV10", "starting_structure": "a calculated one from the Alexandria database"}, "values": {"energy_to_exchange_two_nearby_atoms_eV": 6.12}, "ground_state": {"method": "r²SCAN+rVV10", "program": "dft", "energy_above_hull_meV_per_atom": 0, "magnetic_order": "none"}, "notes_on_the_results": {"notes": ["The cheapest pair is Mo–Te1 (2.72 Å), whose exchange takes 6.12 eV.", "The mean distance to the atoms that were nearest to each site goes from 2.72 to 3.14 Å with Te on Mo's site (5 Te and 1 Mo, which end at 2.55 to 3.57 Å) and from 2.72 to 2.51 Å with Mo on Te1's site (1 Te and 2 Mo). The distances that shorten by 0.4 Å or more, to under 3.6 Å, are 2 Mo–Te from 3.55 to 2.79 Å and 1 Mo–Mo from 4.47 to 3.55 Å. Besides, 1 Te and 1 Mo move by 1.1 to 1.2 Å.", "The crystal's gap in r²SCAN+rVV10 is 0.91 eV, and the swap leaves 2.0 empty states in it, about 0.5 eV above the valence band. Further empty levels lie down to about 0.2 eV under the conduction band, and its filled levels lie up to about 0.1 eV above the valence band.", "A learned potential (PET-OMat) gave DFT its first guesses, and found no other low minimum by pushing the atoms around this pair, leaving aside any in which it goes back. Also relaxed: Mo–Te2 (2.72 Å), 0.05 eV higher."]}, "run_times": {"this_property": ["The learned potential PET-OMat, relaxations of a supercell with an antisite pair (75 atoms, 2 defect positions): 57 s on 16 vCPUs (AMD EPYC).", "r²SCAN+rVV10 relaxation in a fixed cell, 3 runs (75 atoms, 2×2×2 k-mesh): from 87 s (5 steps) to 3.1 min (9 steps) on 16 vCPUs (AMD EPYC), summing to 7.1 min.", "r²SCAN+rVV10 single point, 4 runs (75 atoms): from 2.4 min to 3.8 min (both of those: 3×3×3 k-mesh) on 16 vCPUs (AMD EPYC), summing to 12 min.", "r²SCAN+rVV10 single point, 2 runs (3 atoms): 6 s (200 k-points) and 8 s (675 k-points) on 4 vCPUs (AMD EPYC).", "Together these used 5.4 vCPU-hours.", "Its runs, timed or not, include those on the perfect crystal."]}}